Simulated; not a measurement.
{"material": "amorphous Si₈₀Al₂₀ oxynitride with 32% N", "family": "silicate, aluminate and oxynitride glasses", "design": {"Al": 20, "Mg": 0, "Sr": 0, "La": 0, "Y": 0, "Sc": 0, "Ta": 0, "Ti": 0, "nitrogen": 32}, "nominal_atomic_percent": {"Si": 30.33, "Al": 7.58, "O": 42.22, "N": 19.87}, "method": "A learned potential (a NEP fitted to r²SCAN) cooled 16 melts of about 401 atoms from 4096 K at 7 K/ps in LAMMPS. Anions were kept from pairing in the melts, and any percentage of N in the name is of the anions. The densities and neighbours are the potential's, at 300 K, over the 16 that stayed amorphous. The mean coordination counts the anions around a cation, which lie within 2.4 Å of Al and 2.1 Å of Si, or 0.1 Å more for nitrogen. The neighbours are counted in the same way. The rest are means over small cells, which the potential quenched faster. r²SCAN in the DFT code relaxed the atoms without spin, in a cell whose volume the potential had set, and HSE06 was run on the result. A gap lies between a cell's highest filled and lowest empty levels at Γ, so tail and defect states count. The formation energy is from the elements' crystals and O₂ and N₂ molecules, with no correction. The quench is many orders of magnitude faster than any real melt's, and the glass has no hydrogen or pores, so a deposited film may be denser or lighter. This composition may crystallise, unmix or lose nitrogen when it is really melted.", "check_against_measurements": {"summary": "This method's density was compared with 56 measurements on bulk silicate, aluminate and oxynitride glasses, of which 23 were new after the potential's last refit. It was 4% low on average and 11% low at worst, in the only glass with Ta, and a change between two glasses was off by 3.7% (root mean square). Only one glass had Ti, and every one with nitrogen also had Mg, Sr, Sc, Y or La. The number density is the same quantity over the known mean mass, so it has the same errors. No deposited film was compared, and nor was any gap, formation energy or coordination number.", "properties": {"density": {"bar": "met", "least_change_taken_as_resolved": "8%"}, "number density": {"bar": "met", "least_change_taken_as_resolved": "8%"}}}, "density_g_per_cm3": {"mean": 2.622, "standard_error": 0.01}, "atoms_per_nm3": {"mean": 78.539, "standard_error": 0.301}, "mean_coordination": {"mean": 4.019, "standard_error": 0.005}, "formation_energy_ev_per_atom": {"mean": -2.26, "standard_error": 0.016}, "r2scan_gap_ev": {"mean": 3.786, "standard_error": 0.24}, "hse06_gap_ev": {"mean": 4.754, "standard_error": 0.247}, "each_glass_density_g_per_cm3": [2.651, 2.617, 2.651, 2.579, 2.638, 2.598, 2.569, 2.622, 2.662, 2.63, 2.641, 2.549, 2.685, 2.558, 2.632, 2.663], "neighbours": {"Al": {"O": {"number": 2.687, "distance_angstrom": 1.819}, "N": {"number": 1.426, "distance_angstrom": 1.893}}, "Si": {"O": {"number": 2.349, "distance_angstrom": 1.64}, "N": {"number": 1.647, "distance_angstrom": 1.734}}}, "small_cells": {"asked": 6, "relaxed": 6, "with_hse06": 6, "whose_relaxation_ended_early": 0, "with_crystalline_order": 0}, "run_times": ["a learned potential's quench at 7 K/ps in LAMMPS, 4 melts to a run, 4 runs (398 to 401 atoms): 4,118 to 4,411 s each on 4 vCPUs (AMD EPYC).", "a learned potential's quench of 6 small cells in LAMMPS (79 atoms): 279 s on 4 vCPUs (AMD EPYC).", "r²SCAN relaxation, 6 runs (79 to 82 atoms): 23 to 38 s each on 16 vCPUs (Intel Xeon).", "r²SCAN single point, 6 runs (79 to 82 atoms): 7 to 19 s each on 16 vCPUs (Intel Xeon).", "HSE06 single point, 6 runs (79 to 82 atoms): 22 to 37 s each on 16 vCPUs (Intel Xeon)."]}